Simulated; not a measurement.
{"formula": "RbGd(SO4)2·H2O", "space_group": "P2_1/c", "property": "relaxed structure and formation energy", "method": {"name": "r²SCAN", "program": "dft", "known_error": "On oxides and halides in our tests, it missed measured formation enthalpies by 0.07 eV per atom and volumes by 1% on average. Its competing phases and elements may have used any of our builds. Put on one zero, their energies agreed within 0.13 meV per atom in nine of ten, but about one magnetic run in fifty ended in another state."}, "notes": ["The hull is built from a list of measured and predicted phases of these elements, in the same method. Most of those were relaxed by a learned potential and then loosely by DFT, which in a few left the potential's cell as it was.", "A label such as H1 counts that element's sites, in the structure's order.", "The gap in r²SCAN is typically 20 to 30% too narrow, by our tests.", "r²SCAN can choose the wrong magnetic order, or give one to a crystal that really has none."], "caution": "Some of these results are doubtful; see the notes after them.", "values": {"formation_energy_eV_per_atom": -2.013, "energy_above_hull_meV_per_atom": 0, "cohesive_energy_eV_per_atom": 4.74, "band_gap_eV": 4.63, "gap_is_direct": false, "least_direct_gap_eV": 4.65, "density_g_per_cm3": 3.84, "volume_Å3_per_atom": 13.05, "magnetic_order": "ferromagnetic", "kind_of_order_is_decided_in_this_method": false, "net_moment_μB_per_formula_unit": 7.0, "dimensions_of_bonding": 3, "is_polar": false, "nearest_neighbours_Å": {"H–O": 0.97, "S–O": 1.46, "Gd–O": 2.33, "Rb–O": 2.83}, "neighbours": {"Rb": "11 O at 2.83 to 3.56 Å [1 more O at 3.76 Å]", "Gd": "8 O at 2.33 to 2.54 Å", "H1 and H2": "1 O at 0.97 Å, facing 1 O at 2.11 to 2.16 Å (O–H···O 134 to 142°)", "S1 and S2": "4 O at 1.46 to 1.49 Å", "O1": "1 S at 1.49 Å, 1 Gd at 2.43 Å and 2 Rb at 2.93 and 3.56 Å", "O2, O3, O4, O6 and O7": "1 S at 1.47 to 1.49 Å, 1 Gd at 2.35 to 2.54 Å and 1 Rb at 2.99 to 3.15 Å", "O5": "2 H at 0.97 Å (104° apart), 1 Gd at 2.44 Å and 1 Rb at 3.04 Å", "O8": "1 S at 1.46 Å and 1 Rb at 2.83 Å", "O9": "1 S at 1.49 Å, 1 Gd at 2.33 Å and 1 Rb at 3.40 Å"}, "shortest_distances_of_other_pairs_Å": {"Rb–S": 3.64}, "lowest_mixture_of_other_formulas": [{"formula": "RbGd(SO4)2", "space_group": "P2/c", "share_of_atoms": 0.8, "formation_energy_eV_per_atom": -2.25, "structure_is_by_analogy": true}, {"formula": "H2O", "space_group": "Cmc2_1", "share_of_atoms": 0.2, "formation_energy_eV_per_atom": -1.045, "structure_is_from": "the Materials Project"}], "energy_above_that_mixture_meV_per_atom": -4}, "measured": ["Measured: volume 13.02 Å³/atom (diffraction)."], "structure": {"cell": {"a": 10.299, "b": 8.334, "c": 10.476, "beta": 119.43}, "sites": [["Rb", "4e", 0.2073, 0.1591, 0.1798], ["Gd", "4e", 0.255, 0.64, 0.039], ["H", "4e", 0.3283, 0.5178, 0.4798], ["H", "4e", 0.4436, -0.0601, 0.1386], ["S", "4e", 0.057, 0.6357, 0.1839], ["S", "4e", 0.5057, 0.706, 0.9024], ["O", "4e", 0.069, 0.7397, 0.5877], ["O", "4e", 0.0859, 0.7069, 0.3241], ["O", "4e", 0.0957, 0.0678, 0.3882], ["O", "4e", 0.1676, 0.5111, 0.2038], ["O", "4e", 0.3422, 0.5835, 0.5622], ["O", "4e", 0.3787, 0.6205, 0.902], ["O", "4e", 0.4048, 0.0902, 0.6301], ["O", "4e", 0.4025, 0.2115, -0.0406], ["O", "4e", 0.4447, 0.6769, 0.2795]], "relaxed_in": "r²SCAN", "before_relaxation": {"source": "a calculated one from the Materials Project", "space_group": "P2_1/c", "cell": {"a": 10.367, "b": 8.414, "c": 10.78, "beta": 117.77}, "sites": [["Rb", "4e", 0.2325, 0.188, 0.2173], ["Gd", "4e", 0.2503, 0.6497, 0.0242], ["H", "4e", 0.1973, 0.5301, 0.4234], ["H", "4e", 0.3589, 0.006, 0.0267], ["S", "4e", 0.0475, 0.6482, 0.1639], ["S", "4e", 0.4935, 0.7011, 0.8771], ["O", "4e", 0.0486, 0.7388, 0.5569], ["O", "4e", 0.0667, 0.7327, 0.2922], ["O", "4e", 0.0947, 0.0632, 0.3941], ["O", "4e", 0.1704, 0.5352, 0.1957], ["O", "4e", 0.2738, 0.5583, 0.5168], ["O", "4e", 0.366, 0.6216, 0.8808], ["O", "4e", 0.395, 0.0811, 0.6082], ["O", "4e", 0.4435, 0.18, 0.0097], ["O", "4e", 0.4439, 0.7221, 0.2373]]}}, "notes_on_the_results": {"notes": ["DFT reaches this structure both by itself and after a learned potential has taken the relaxation's first steps. No distortion of lower symmetry was looked for, except any that an order of spins or orbitals brings, so the crystal may be unstable against one.", "The lowest orders that were compared lie within 1 meV per magnetic atom of each other, so in this method the crystal would order only below about 10 K, if at all, unless other pairs of spins couple more strongly.", "The crystal's relaxation moved far from the starting structure.", "Through its 8 O, Gd shares an edge with 1 S, and corners with 5 S. Through its 4 O, S1 shares an edge with 1 Gd, and corners with 2 Gd. Through its 4 O, S2 shares corners with 3 Gd. That count leaves out Rb.", "The formation energy is relative to bcc Rb, ferromagnetic hcp Gd, H₂ molecules, orthorhombic S₈ and O₂ molecules.", "The magnetic order is undecided, since the lowest states are too close to rank with confidence.", "The band gap runs from the top of the valence bands at a point near k = (0.09, 0, 0.15) in the majority spin to the bottom of the conduction bands at the zone-boundary point k = (0.5, 0.5, 0) in the other. The least direct gap within one spin lies at a point near k = (0.11, 0, 0.11). Here k is in the reciprocal axes of the conventional cell."]}, "run_times": {"relaxation_and_ground_state": ["The learned potential PET-OMat, first guess at the structure, which DFT may not use (60 atoms): 27 s on 4 vCPUs (AMD EPYC).", "r²SCAN single point, 21 runs (spin-polarised): from 17 s (60 atoms, 16 k-points, light settings) to 2.2 min (60 atoms, 60 k-points) on 16 vCPUs (AMD EPYC), summing to 14 min.", "r²SCAN relaxation, 2 runs (60 atoms, spin-polarised): 65 s (8 k-points, 13 steps) and 1.8 min (16 k-points, 14 steps) on 16 vCPUs (AMD EPYC).", "r²SCAN single point with band energies, 2 runs (60 atoms, 60 k-points, spin-polarised): 90 s (bands at 36 k-points) and 1.7 min (bands at 60 k-points) on 16 vCPUs (AMD EPYC).", "Together these used 5.3 vCPU-hours."]}}